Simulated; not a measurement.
{"formula": "Sr2ZnRhO6", "space_group": "R-3", "property": "Bader charges", "method": {"name": "r²SCAN, with Bader's analysis of the density", "program": "our DFT code", "known_error": "In our tests on over 100 crystals, our DFT code's and VASP's mean charges of an element differed by 0.01 e in the median, and by about 0.3 e at most, in perchlorates, where our DFT code's match a calculation with all the electrons."}, "notes": ["A Bader charge is not an oxidation state: in a salt it's usually smaller, and in an alloy it also counts how the atoms share the space.", "Our own script averages the atoms' charges, and gives any maximum of the density on a bond between two like atoms of a non-metal or metalloid to those atoms.", "The remaining notes are on the crystal's structure and ground state.", "r²SCAN can choose the wrong magnetic order, or give one to a crystal that really has none."], "caution": "The crystal's structure or ground state is in some doubt; see the notes after the results.", "values": {"mean_charges_e": {"Sr": 1.64, "Zn": 1.44, "Rh": 1.97, "O": -1.11}, "mean_basin_volumes_Å3": {"Sr": 15.7, "Zn": 8.0, "Rh": 9.4, "O": 12.3}}, "structure": {"cell": {"a": 5.607, "c": 13.483}, "sites": [["Sr", "6c", 0, 0, 0.2499], ["Zn", "3a", 0, 0, 0], ["Rh", "3b", 0, 0, 0.5], ["O", "18f", 0.0125, 0.4579, 0.2482]], "relaxed_in": "r²SCAN", "starting_structure": "a calculated one from the Alexandria database"}, "ground_state": {"method": "r²SCAN", "program": "our DFT code", "energy_above_hull_meV_per_atom": 0, "magnetic_order": "antiferromagnetic"}, "notes_on_the_results": {"notes": ["The remaining notes are on the crystal's structure and ground state.", "Without a U, the gap in r²SCAN of a compound with moments on an open d shell can be several times too narrow.", "The ground state leaves out spin–orbit coupling, which is strong on Rh, and can change or remove the moments, and with them the order and any gap."]}, "run_times": {"this_property": ["Our DFT code, r²SCAN single point with Bader charges (20 atoms, 150 k-points, spin-polarised): 53 s on 16 vCPUs (AMD EPYC)."]}}